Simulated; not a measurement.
{"material": "a (001) superlattice of rock-salt MgO and CaO, with 1 and 1 planes of cations in turn, stress-free", "wanted": "its energy against competing phases", "series": ["a (001) superlattice of rock-salt MgO and another oxide, with 1 and 1 planes of cations in turn, stress-free: that oxide changes", "a (hkl) superlattice of rock-salt MgO and CaO, with 1 and 1 planes of cations in turn, stress-free: the layers' plane changes", "a (001) superlattice of rock-salt MgO and CaO, stress-free: the number of planes of each changes"], "method": "Plane-wave PAW DFT in VASP 6.6.1 (a patched build, r10), at 0 K and without spin, in a neutral periodic cell, Mg₂Ca₂O₄. It has a cutoff of 600 eV, mostly the GW potentials, a correction for Pulay stress, and 27 k-points, moved a quarter of a step off Γ. The learned potential PET-MAD searched for distortions from 34 shaken starts, and PBEsol relaxed its lowest minimum. Each functional relaxed the atoms and the lattice itself, and went on downhill wherever a vibration at Γ was unstable, alone or with a strain, whose stiffness was taken from the learned potential. So only distortions with this cell's period were tried. Each other phase has its own search and relaxations, in a cell and on a k-mesh of its own. HSE06's energies are for the r²SCAN+rVV10 structures, as PBEsol's on a fine k-mesh plus the hybrid's change from it on a coarse one.", "definitions": "A formula unit is that of the undoped host, MgO, with its share of any added or missing atoms. Energies have no zero-point or thermal part, and no surfaces. A cell's framework is the bonds of the cations on Mg's sites, up to 1.3 times each one's mean length. The cell counts as its phase while it keeps most of the ideal framework's bonds, gains few others, and keeps roughly its shape, so it may be tilted, distorted, or rebuilt around a dopant. Coordinations are Hoppe's effective ones. Other compounds of these elements, which weren't tried, may lie lower.", "known_errors": ["Against measurements, where the first method is judged by marks that were set beforehand.", "Whether (Be,Mg)O films grow as rock salt or as wurtzite, in r²SCAN+rVV10, PBEsol, the LDA and HSE06: it's right in 2, 2, 2 and 2 of 2 (mark 100%). That passes.", "No superlattice has a check against measurements.", "No energy of splitting has a check against measurements.", "In four cases, finer k-meshes moved these energies by up to 1.5 meV per formula unit (6% of that difference), and HSE06's by up to 4 meV (1% of that one).", "The learned potential slightly favours polar forms. Of the first 135 cells that were searched again from another seed, two ended lower, by 1 and 4 meV per formula unit. "], "a_formula_unit_could_split_into": {"rock-salt MgO": 0.5, "rock-salt CaO": 0.5}, "its energy over the compounds into which it could split, in meV per formula unit": {"r²SCAN+rVV10": 359.8, "PBEsol": 298.4, "LDA": 314.5, "HSE06": 346.4, "methods_agree_on_the_sign": "yes"}, "each_phase_in_r²SCAN+rVV10": {"rock-salt": {"space_group": "P4/mmm", "a_b_c_A": [4.541, 4.541, 4.534], "volume_per_formula_unit_A3": 23.38, "mean_bond_A_and_coordination": {"Mg": [2.269, 6.0], "Ca": [2.269, 6.0]}, "framework's_bonds": {"ideal": 24, "lost": 0, "new": 0}, "largest_shift_from_an_ideal_site_A": 0.0, "HSE06_gap_eV": 4.99}, "rock-salt MgO": {"space_group": "Fm-3m", "a_b_c_A": [4.187, 4.187, 4.187], "volume_per_formula_unit_A3": 18.35, "mean_bond_A_and_coordination": {"Mg": [2.093, 6.0]}, "framework's_bonds": {"ideal": 48, "lost": 0, "new": 0}, "largest_shift_from_an_ideal_site_A": 0.0, "HSE06_gap_eV": 6.66}, "rock-salt CaO": {"space_group": "Fm-3m", "a_b_c_A": [4.777, 4.777, 4.777], "volume_per_formula_unit_A3": 27.25, "mean_bond_A_and_coordination": {"Ca": [2.388, 6.0]}, "framework's_bonds": {"ideal": 48, "lost": 0, "new": 0}, "largest_shift_from_an_ideal_site_A": 0.0, "HSE06_gap_eV": 5.34}}, "run_times": ["a search with the learned potential PET-MAD, 3 runs (8 to 16 atoms): 26 to 43 s each on 16 vCPUs (AMD EPYC).", "PBEsol relaxation in VASP, 6 runs (8 to 16 atoms): 20 to 160 s each on 16 vCPUs (AMD EPYC, Intel Xeon).", "PBEsol forces on displaced atoms in VASP, 3 runs (8 to 16 atoms): 81 to 248 s each on 16 vCPUs (AMD EPYC).", "r²SCAN+rVV10 relaxation in VASP, 3 runs (8 to 16 atoms): 199 to 951 s each on 16 vCPUs (AMD EPYC).", "PBEsol permittivity and Born charges by perturbation theory in VASP, 4 runs (8 to 16 atoms): 63 to 528 s each on 16 vCPUs (AMD EPYC, Intel Xeon).", "r²SCAN+rVV10 forces on displaced atoms in VASP, 3 runs (8 to 16 atoms): 340 to 694 s each on 16 vCPUs (AMD EPYC).", "r²SCAN+rVV10 relaxation under constant forces in VASP (8 atoms): 170 s on 16 vCPUs (Intel Xeon).", "r²SCAN+rVV10 levels on a fine mesh in VASP (8 atoms): 116 s on 16 vCPUs (AMD EPYC).", "PBEsol relaxation under constant forces in VASP (8 atoms): 42 s on 16 vCPUs (AMD EPYC).", "PBEsol levels on a fine mesh in VASP, 4 runs (8 to 16 atoms): 38 to 185 s each on 16 vCPUs (AMD EPYC, Intel Xeon).", "LDA relaxation in VASP, 3 runs (8 to 16 atoms): 26 to 184 s each on 16 vCPUs (AMD EPYC, Intel Xeon).", "LDA forces on displaced atoms in VASP, 3 runs (8 to 16 atoms): 42 to 131 s each on 16 vCPUs (AMD EPYC).", "LDA permittivity and Born charges by perturbation theory in VASP (8 atoms): 69 s on 16 vCPUs (AMD EPYC).", "LDA relaxation under constant forces in VASP (8 atoms): 34 s on 16 vCPUs (Intel Xeon).", "LDA levels on a fine mesh in VASP (8 atoms): 64 s on 16 vCPUs (AMD EPYC).", "HSE06 single point in VASP, 3 runs (8 to 16 atoms): 128 to 238 s each on 32 vCPUs (AMD EPYC, Intel Xeon).", "dielectric-dependent hybrid single point in VASP (8 atoms): 67 s on 32 vCPUs (AMD EPYC)."]}